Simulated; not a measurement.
{"formula": "K2Mg(SeO4)2·6H2O", "space_group": "P2_1/c", "property": "orbital make-up of the electronic states", "method": {"name": "r²SCAN, with Löwdin's projections of the states", "program": "our DFT code", "known_error": "In our tests on 61 crystals, our DFT code and VASP agreed within 0.05 eV on a centre and 1 point on a share nine times in ten, but another choice of orbitals often changes a share by 10 to 60% of itself, and typically moves a centre by 0.1 eV, or by 0.3 for an early metal's d and 0.7 for a metal's p."}, "notes": ["Our DFT code projects the states on free atoms' orbitals, made orthogonal by Löwdin's method, and our own script averages over energy, so counts and shares are approximate.", "A shell's centre is the mean energy of the middle 80% of its filled states, over all its element's atoms, and its marks are the means around their 10% and 90% points. Its count includes its share of the bonds, so a formally empty shell has one too.", "What a shell has below the lowest energy that is counted, as in the 2s bands of N, O and F, is left out, so its count can be short.", "Energies are from the valence-band top, and states are counted down to −12 eV, or −17 for K 3p. A shell may have gaps between its marks, so its centre is a mean and needn't be a level. Weight in a distant band can pull a mark far out, and the centre too.", "The shares of the highest filled and the lowest empty state are means over any states that are degenerate with them. Those within 0.3 eV can differ, since a flatter band nearby can outweigh that state.", "These states are calculated without spin–orbit coupling, which would split Se 4p.", "The remaining notes are on the crystal's structure and ground state.", "The gap in r²SCAN is typically 20 to 30% too narrow, by our tests."], "caution": "Some of these results are doubtful; see the notes after them.", "values": {"filled_shells": {"K 3p": {"electrons_per_atom": 6.0, "centre_eV": -10.64, "lower_mark_eV": -10.7, "upper_mark_eV": -10.6}, "H 1s": {"electrons_per_atom": 0.4, "centre_eV": -6.26, "lower_mark_eV": -7.2, "upper_mark_eV": -3.5}, "Se 4p": {"electrons_per_atom": 1.4, "centre_eV": -4.62, "lower_mark_eV": -5.7, "upper_mark_eV": -3.3}, "O 2p": {"electrons_per_atom": 5.0, "centre_eV": -2.27, "lower_mark_eV": -6.2, "upper_mark_eV": -0.1}}, "shares_within_0.3_eV_of_the_valence_band_top_percent": {"O 2p": 99, "the rest": 1}, "shares_within_0.3_eV_of_the_conduction_band_bottom_percent": {"O 2p": 26, "H 1s": 8, "the rest": 66}, "shares_of_the_highest_filled_state_percent": {"O 2p": 99, "the rest": 1}, "shares_of_the_lowest_empty_state_percent": {"O 2p": 22, "H 1s": 8, "the rest": 70}}, "structure": {"cell": {"a": 6.248, "b": 12.329, "c": 9.191, "beta": 103.8}, "sites": [["K", "4e", 0.3367, 0.1626, 0.6367], ["Mg", "2a", 0, 0, 0], ["H", "4e", 0.0029, 0.1884, 0.8599], ["H", "4e", 0.0741, 0.5993, 0.7627], ["H", "4e", 0.097, 0.1224, 0.249], ["H", "4e", 0.3185, 0.0819, 0.2146], ["H", "4e", 0.338, 0.5576, 0.396], ["H", "4e", 0.3399, 0.64, 0.5268], ["Se", "4e", 0.2788, 0.6339, 0.0868], ["O", "4e", 0.0306, 0.113, 0.8345], ["O", "4e", 0.0349, 0.6746, 0.1069], ["O", "4e", 0.1684, 0.1064, 0.1675], ["O", "4e", 0.2543, 0.5714, 0.9262], ["O", "4e", 0.2899, 0.5675, 0.4893], ["O", "4e", 0.3926, 0.5499, 0.2232], ["O", "4e", 0.4457, 0.7388, 0.0951]], "relaxed_in": "r²SCAN", "starting_structure": "a measured one from the Crystallography Open Database"}, "ground_state": {"method": "r²SCAN", "program": "our DFT code", "energy_above_hull_meV_per_atom": 0, "magnetic_order": "none"}, "notes_on_the_results": {"notes": ["The highest energy at which K 3p holds most of the states is −10.60 eV, and the next band begins 1.45 eV above that.", "The rest of the states lies in shells that aren't named, such as most elements' outer s, or in no orbital, as between the atoms. At the conduction-band bottom it is so large that the named shells are a poor description. Most metals' empty p shells aren't projected on, so their neighbours' counts and shares take in part of that weight."]}, "run_times": {"this_property": ["Our DFT code, r²SCAN single point with density of states (62 atoms, 36 k-points, 315-point k-mesh for the density of states): 3.8 min on 16 vCPUs (AMD EPYC)."]}}